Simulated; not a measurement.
{"formula": "BiI3", "space_group": "R-3", "property": "point defect", "of": {"defect": "interstitial Cu"}, "method": {"name": "HSE06 supercell at one k-point, with the atoms held where r²SCAN+rVV10 left them after a search in PBEsol, and corrected for its size", "program": "VASP 6.6.1, with our DFT code for the band gap and the permittivities, and pydefect 0.10.1 for the correction"}, "notes": ["Charges from +3 to −3 were calculated, in a supercell of 48 atoms whose images lie 13.5 Å apart. There, at one mean-value k-point, away from Γ, VASP relaxed 22 defect structures with PBEsol, and then, with r²SCAN+rVV10, the best at each charge that the defect held. A relaxation stops, often at its first step in the second functional, once it is predicted to gain under 4 meV more in the first or 8 meV in the second, and that gain is counted. One that runs out of steps may have up to 50 meV left. The size correction (after Kumagai and Oba) uses a static permittivity of 6.1 to 16.1 by axis.", "The study in r²SCAN has these doubts. A charge more negative than −1 would be unusual for this defect, and isn't counted. Its last electrons may be trapped on the host's atoms beside it. Whether a charge more negative than −1 is stable isn't known, since that turns on an energy that this method can't give. The hybrid ran only on its structures, so a level beside a charge of −2 isn't settled here either.", "Each charge's spin was chosen at a k-point that splits degenerate levels, and in PBEsol unless another came close there, so a higher one may be the true one. Only the nearest neighbours are listed, so longer bonds may be left out.", "In such a compound of Bi, HSE06's gap may be too wide as well as too narrow, and the levels' depths err with it.", "The remaining notes are on the crystal's structure and ground state.", "Without spin–orbit coupling, the gap in r²SCAN+rVV10 of a compound of Pb, Bi or Po can be far wider than the real one, as it is in PbTe and Bi₂Te₃.", "With spin–orbit coupling a gap in r²SCAN+rVV10 is usually too narrow, so it needn't be nearer the real one than the gap without."], "values": {"host_band_gap_eV": 3.08, "stable_charges": [2, 1, -1], "further_charges_may_be_stable": true, "transition_levels": [{"charges": "+2/+1", "above_valence_band_eV": 0.61, "below_conduction_band_eV": 2.48}, {"charges": "+1/-1", "above_valence_band_eV": 2.33, "below_conduction_band_eV": 0.75}]}, "structure": {"cell": {"a": 7.55, "c": 20.871}, "sites": [["Bi", "6c", 0, 0, 0.1666], ["I", "18f", 0.0033, 0.3353, 0.9198]], "relaxed_in": "r²SCAN+rVV10", "starting_structure": "a measured one from the Crystallography Open Database"}, "ground_state": {"method": "r²SCAN+rVV10", "program": "our DFT code", "energy_above_hull_meV_per_atom": 0, "magnetic_order": "none"}, "notes_on_the_results": {"notes": ["VASP then ran HSE06 on seven of the defect's structures and on the perfect cell, with the atoms held. Those are the states that were stable in r²SCAN or might become so, with any other spin that lay lowest in PBEsol but that neither of the two could hold, and the hybrid hasn't tested any other charge. The valence-band top is the perfect cell's highest level, moved by r²SCAN's step from its k-point to the true top, and the gap of 3.1 eV is HSE06's by our DFT code. These values leave out spin–orbit coupling, which narrows the ground state's gap by 1.22 eV.", "As the Fermi level rises through the gap, the defect's charge seems to go from +2 to +1, then −1, then −2, then −3. (+2/+1) lies 0.61 eV above the valence-band top and 2.48 eV below the conduction-band bottom. (+1/−1) lies 2.33 eV above the valence-band top and 0.75 eV below the conduction-band bottom. It takes more than one electron at once (negative U), and there the charge 0 lies 0.36 eV higher. (−1/−2) isn't settled, and came out 2.81 eV above the valence-band top and 0.27 eV below the conduction-band bottom. (−2/−3) isn't settled, and came out 2.91 eV above the valence-band top and 0.18 eV below the conduction-band bottom.", "Counting from the valence-band top, the study from r²SCAN+rVV10's energies, in the same gap, has (+2/+1) at 0.68 eV; (+1/−1) at 2.23 eV; (−1/−2) at 2.74 eV; (−2/−3) at 2.94 eV. Not all of that study's levels are settled.", "At a charge of +1, it has 6 I at 2.84 to 2.98 Å. At a charge of +2, with one unpaired electron and 50% of the atoms' spin on one Cu, it has 5 I at 2.66 to 3.20 Å. At a charge of −1, it has 3 I at 2.52 to 2.59 Å and 2 Bi at 2.93 to 2.98 Å, and one I atom has moved 0.8 Å off its site. At a charge of −2, with one unpaired electron and 54% of the atoms' spin on two Bi, it has 3 I at 2.53 to 2.59 Å and 2 Bi at 2.79 to 2.85 Å, and one I atom has moved 0.8 Å off its site. At a charge of −3, it has 3 I at 2.53 to 2.85 Å and 2 Bi at 2.62 to 2.75 Å, and 2 Bi atoms have moved 0.9 Å off their sites.", "At a charge of −3 at least one starting structure didn't settle, or rearranged the whole cell, and is left out. Where Cu has a partly filled d or f shell, its levels are less sure, since its structures and spins come from semilocal functionals, and a hybrid too can misplace such a shell. That near the conduction-band bottom, and at so high a charge, (−1/−2) and (−2/−3) may not lie in the gap at all, given the error of the correction for the cell's size."], "on_the_method": {"known_error": "This sort of defect wasn't checked systematically, but donors' levels deeper than 0.1 eV were 0.3 eV from measured ones on average, and anion vacancies' 0.5 eV."}}, "run_times": {"this_property": ["Our DFT code, r²SCAN single point, 2 runs (8 atoms): 5 s (3×3×3 k-mesh) and 10 s (5×5×5 k-mesh) on 4 vCPUs (AMD EPYC).", "Our DFT code, r²SCAN single point with band energies, 3 runs (8 atoms, 3×3×3 k-mesh): from 9 s (bands at 25 k-points) to 12 s (bands at 52 k-points) on 4 vCPUs (AMD EPYC), summing to 32 s.", "Our DFT code, HSE06 single point with band energies (8 atoms, 3×3×3 k-mesh, bands at 4 k-points): 55 s on 16 vCPUs (AMD EPYC).", "Our DFT code, r²SCAN single point with band energies (8 atoms, 4×4×4 k-mesh, bands at 4 k-points): 13 s on 4 vCPUs (AMD EPYC).", "Our DFT code, r²SCAN DFPT Γ-point phonons, permittivity and Born charges with their ground state (8 atoms, 4×4×4 k-mesh, further k-points of its own for the field's response): 80 s on 4 vCPUs (AMD EPYC 9R45).", "pydefect, finite-size charge corrections, 32 runs: 2 to 4 s each on 4 vCPUs, summing to 73 s.", "Its runs, timed or not, include those on the perfect crystal, and the semilocal search for the defect's structures."]}}